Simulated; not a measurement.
{"property": "capture of carriers at a defect's level", "host": "monoclinic HfO₂", "formula": "HfO2", "space_group": "P2_1/c", "defect": "S on a site of O", "symbol": "S_O", "level": "(+2/+1)", "lies_on": "site 2 of O's 2 kinds (3 Hf at a mean 2.08 Å in the crystal)", "series": ["Capture at the levels of S_O in monoclinic HfO₂", "Capture at the (+2/+1) level of S_O in monoclinic HfO₂, alone and with a neighbouring defect", "Capture at the (+2/+1) level of defects on a site of O in monoclinic HfO₂", "Capture at the (+2/+1) level of S on an anion's site, in several hosts"], "method": "Every value is calculated by DFT, and not measured, in our plane-wave PAW DFT code. Each is under its method's name: the screened hybrid HSE06; DD-r²SCAN, which is r²SCAN with a share of 1/ε∞ = 0.22 of unscreened exact exchange; the middle-range hybrid HISS; or plain r²SCAN, whose gap is too narrow. The cell has 144 sites, on r²SCAN's lattice, with one mean-value k-point and smooth cutoffs centred on 510 eV (HSE06 and HISS) and 540 eV (DD-r²SCAN and r²SCAN). Each charge's start came from a search of many sites, shapes and spins in r²SCAN and HSE06, on an earlier build. HSE06 relaxed those starts. To find two states that a downhill path joins, one charge's structure is then given the other charge and relaxed. Each method relaxed both states at those spins, and followed each along the line through the minima, with closed shells kept unpolarised. Lower electronic states were searched for at both minima's structures, and not at the other points. The points take a looser SCF tolerance than the default, which moved a test's energy by under 0.2 meV. Where the carrier leaves its orbital on the defect, the difference of the two curves is extended as a straight line. Levels have Kumagai and Oba's correction (Phys. Rev. B 89, 195205), and count from that method's own band edges. The ions beyond the cell are added, as a second vibration that a point charge displaces, to the relaxation energies, Huang–Rhys factors, light, barriers and cross-sections. Cross-sections follow Alkauskas, Yan and Van de Walle (Phys. Rev. B 90, 075202), on each method's anharmonic curves. All take HSE06's electron–phonon coupling with the bands within 26 meV of the edge, uncorrected for the cell's charge, and a point charge's Sommerfeld factor at HSE06's harmonic mean mass. That analysis is by our own code. There is no spin–orbit coupling, dispersion term, vibrational entropy or narrowing of the gap by vibrations.", "lab_check": {"result": "This kind missed most of the marks that were set before it was compared with measurements. Only its levels passed. The figures are HSE06's, mostly for Si, Ge and GaN, and no gate oxide or silicon nitride was checked.", "levels": "Passed in HSE06 and DD-r²SCAN, and missed in the other two. 55 of 57 were found, and missed by 0.13 eV on average (10% of the gap), and by up to 0.67. DD-r²SCAN's missed by 0.13, HISS's by 0.18 and r²SCAN's by 0.28. Differences within a host missed by 0.14 eV, which is 90% of their mean size, though those over 0.2 eV had the right sign in 93% of pairs. The only three in oxides (Ga₂O₃ and ZnO) were all about 0.4 eV too shallow (34 to 71% of their depth). HSE06's gaps of GaN and AlN are 8% too narrow, and the other hybrids' 5 to 16% too wide. Oxides' gaps may be further off.", "relaxation_energies": "Missed. 20 were too large by 0.17 eV on average (53% of the measured mean), as an offset and not a factor, and the other hybrids' were larger still. In GaN about 0.07 eV of that comes from how the measured ones are defined. Changes within a host were good to 28%, and those over 0.1 eV had the right sign in 96% of pairs. Ten phonon energies were 37% too low, largely as they leave out the ions beyond the cell.", "light": "Missed. All 16 energies were too low, by 0.45 eV on average (17%; DD-r²SCAN's missed by 12% and HISS's by 11%) and by up to 1.3 in ZnO, though changes over 0.2 eV within a host all had the right sign. Ten widths in GaN were within 11% on average, but their order was unreliable.", "cross_sections": "Missed badly. 30 of 44 got a value. The 16 that release under three times their relaxation energy were off by a median factor of 10, and by up to 10⁵. The other 14 were off by a median factor of about 6,000, and by up to 10¹⁰ or more, nearly all too low, as were all 7 at attractive centres.", "barriers": "Missed. The cross-sections' own had a value for only 11, which missed by 0.02 eV on average, or as much as their size. Of the 16 classical barriers on the curves, 8 were under 0.1 eV, and the rest were 0.12 to 2.3 eV. So a high barrier or a small cross-section here doesn't show that the real capture is slow."}, "known_error": "A random sample, of 69 levels of 25 defects, was repeated in HSE06 in a cell about twice as large, at one k-point. In gaps over 2 eV the levels moved by 0.3% of the gap on average, the relaxation energies by 1.5% of their mean and the barriers by 5% of theirs. In narrower gaps those were 1.3%, 7% and 27%, the last mostly in a few cases. Cross-sections typically moved under twofold, but at worst by over 10⁵ (in Ge). By the later, fuller set of those repeats, about one in nine distances between the minima, and one in seven Huang–Rhys factors, moved by 10% or more. Searching 26 crossings in all coordinates changed their barriers by about 20% of their mean, and lowered 5 by over 0.1 eV. In a small cell, VASP's HSE06 repeated 172 sums of the two relaxation energies to 0.3% of their mean in the wider gaps, and to 0.5% in the narrower. In one more it ended in another electronic state, and was 55% higher. A barrier that rests on an extended curve is rough. Searching 61 defects again, with three times the random moves, found a lower state at 7 of their 183 stable charges (4%).", "definitions": "Q is the mass-weighted distance along the straight line from the higher charge's minimum (x = 0) to the lower's (x = 1). A charge's relaxation energy is its energy at the other's structure above its own minimum. Its phonon energy is from the cell's curvature along Q about that minimum, and its Huang–Rhys factor counts the phonons in its relaxation. A barrier on the curves is the least classical energy at which the two states meet, with the carrier at its band's edge. Tunnelling or a crossing off the line can make a real activation energy far lower, and a repulsive centre's field adds to it. Marcus's is (released − λ)²/4λ, for the mean relaxation energy λ, where the two are within twofold. A capture is inverted if it releases more than the final charge's relaxation energy. Light's energies are vertical ones, between the level and that band's edge. They're given where they lie in the gap and both charges keep the carrier on the defect, and don't show that it glows. A width is at half height, for a Gaussian. It takes one vibration along the line for all those in the cell, and so is narrower than they would give wherever soft and stiff ones both take part. A cross-section is for direct capture by many phonons alone, into one final structure, and is the coefficient over √(3kT/m), with the density-of-states mass. It leaves out capture through excited or hydrogen-like states, other vibrations, Auger capture and light, so a real one can be far larger. The carrier is taken to be in its band, though many oxides trap holes by themselves. A host's atom between the sites, with an empty site beside it, has sometimes just swung aside by about 1 Å, with its bonds whole. A small v is a vacancy.", "notes_with_values_in_HSE06_unless_they_name_another_method": ["In this host HSE06 traps a hole with no defect, about 0.11 eV from its band's edge. So a defect binds one only by as much as its level is deeper than that.", "Some of these results are doubtful; see the notes after them."], "band_gap_eV": {"HSE06": 5.72, "DD-r²SCAN": 6.58, "HISS": 6.58, "r²SCAN": 4.59}, "level_above_valence_band_eV": {"HSE06": 2.53, "DD-r²SCAN": 2.87, "HISS": 3.13, "r²SCAN": 1.57}, "distance_between_the_minima_u½Å": {"HSE06": 4.21, "DD-r²SCAN": 4.21, "HISS": 4.18, "r²SCAN": 4.5}, "longest_move_of_an_atom_Å": {"HSE06": 0.4, "DD-r²SCAN": 0.4, "HISS": 0.4, "r²SCAN": 0.42}, "part_of_each_relaxation_energy_from_ions_beyond_the_cell_eV": 0.28, "states": [{"charge": 2, "net_spin_μB": 0, "structure_in_HSE06": "One S lies between the sites, with 1 O at 1.69 Å and 3 Hf at 2.48 to 2.60 Å. A 3-fold site of O is empty, 1.34 Å from the S.", "relaxation_energy_eV": {"HSE06": 2.36, "DD-r²SCAN": 2.46, "HISS": 2.72, "r²SCAN": 1.94}, "phonon_energy_meV": {"HSE06": 50, "DD-r²SCAN": 51, "HISS": 54, "r²SCAN": 46}, "Huang_Rhys_factor": {"HSE06": 45.0, "DD-r²SCAN": 46.0, "HISS": 49.0, "r²SCAN": 39.0}}, {"charge": 1, "net_spin_μB": 1, "structure_in_HSE06": "One S lies between the sites, with 8 O at 2.36 to 3.00 Å and 4 Hf at 2.43 to 2.89 Å. A 3-fold site of O is empty, 1.01 Å from the S. Only an atom's twelve nearest neighbours are counted, and others may be as near as the last.", "relaxation_energy_eV": {"HSE06": 2.26, "DD-r²SCAN": 2.37, "HISS": 2.41, "r²SCAN": 2.25}, "phonon_energy_meV": {"HSE06": 27, "DD-r²SCAN": 27, "HISS": 27, "r²SCAN": 24}, "Huang_Rhys_factor": {"HSE06": 78.0, "DD-r²SCAN": 81.0, "HISS": 81.0, "r²SCAN": 85.0}}], "electron_capture": {"reaction": "S_O(+2) + e⁻ → S_O(+1)", "centre": "attractive", "energy_released_eV": {"HSE06": 3.19, "DD-r²SCAN": 3.71, "HISS": 3.44, "r²SCAN": 3.01}, "barrier_rests_on_an_extended_curve_in": "HSE06, DD-r²SCAN, HISS and r²SCAN", "barrier_on_the_curves_eV": {"HSE06": "0.1 to 0.3, by where the extension begins", "DD-r²SCAN": "0.3 to 0.7, by where the extension begins", "HISS": "0.2 to 0.4, by where the extension begins"}, "Marcus's_barrier_eV": {"HSE06": 0.08, "DD-r²SCAN": 0.17, "HISS": 0.07, "r²SCAN": 0.1}, "emitted_light_eV": {"HSE06": 0.93, "DD-r²SCAN": 1.34, "HISS": 1.03, "r²SCAN": 0.77}, "its_width_at_0_K_eV": {"HSE06": 0.58, "DD-r²SCAN": 0.6, "r²SCAN": 0.57}, "absorbed_light_that_frees_the_carrier_eV": {"HSE06": 5.56, "DD-r²SCAN": 6.17, "HISS": 6.16}, "doubts_on_the_cross_section": "An attractive centre often captures much faster through its hydrogen-like states.", "direct_multiphonon_cross_section_at_300_K_cm²": {"r²SCAN": 1.8e-15}, "in_HSE06": {"coupling_eV_per_u½Å": 0.0074, "coupling_taken_at": "S_O(+1)", "Sommerfeld_factor_at_300_K": 21.0}}, "hole_capture": {"reaction": "S_O(+1) + h⁺ → S_O(+2)", "centre": "repulsive", "energy_released_eV": {"HSE06": 2.53, "DD-r²SCAN": 2.87, "HISS": 3.13, "r²SCAN": 1.57}, "barrier_on_the_curves_eV": {"HSE06": 0.01, "DD-r²SCAN": 0.03, "HISS": 0.03, "r²SCAN": 0.04}, "Marcus's_barrier_eV": {"HSE06": 0.0, "DD-r²SCAN": 0.02, "HISS": 0.03, "r²SCAN": 0.03}, "emitted_light_eV": {"HSE06": 0.16, "DD-r²SCAN": 0.41, "HISS": 0.41}, "absorbed_light_that_frees_the_carrier_eV": {"HSE06": 4.79, "DD-r²SCAN": 5.24, "HISS": 5.55, "r²SCAN": 3.82}, "direct_multiphonon_cross_section_at_300_K_cm²": {"HSE06": 1e-17, "DD-r²SCAN": 4.9e-18, "HISS": 5.2e-18, "r²SCAN": 3.7e-18}, "its_range_among_the_hybrids_in_decades": 0.3, "in_HSE06": {"coupling_eV_per_u½Å": 0.011, "coupling_taken_at": "S_O(+2)", "Sommerfeld_factor_at_300_K": 0.0014, "coefficient_at_300_K_cm³_per_s": 6.8e-11, "cross_section_cm²": {"150 K": 1.5e-18, "450 K": 2.3e-17}, "its_activation_energy_near_300_K_eV": 0.06}}, "agreement_between_methods": {"the_level_lies": {"in the gap's lower half": "HSE06, DD-r²SCAN, HISS and r²SCAN"}, "the_electron's_capture_is": {"inverted": "HSE06, DD-r²SCAN, HISS and r²SCAN"}, "the_hole's_capture_is": {"inverted": "HSE06, DD-r²SCAN and HISS", "not inverted": "r²SCAN"}, "range_of_λ_among_the_hybrids_as_percent_of_its_mean": 10}, "atoms_in_HSE06": {"orbital_that_takes_the_carrier": "By Löwdin's projections at x = 0.5 and one k-point, which can make like atoms differ, it has 45% on S1 (mostly p) and 26% on O1 (mostly p), and 1% on the half of the atoms that is furthest from the defect.", "bonds_and_near_distances_that_change_most_Å_from_+2_to_+1": ["O1–S1 1.688 → 2.355", "Hf1–S1 3.337 → 2.894", "Hf5–S1 3.304 → 3.497", "Hf4–S1 2.599 → 2.777", "Hf6–S1 3.394 → 3.235", "Hf4–O1 2.241 → 2.097"], "columns": "atom | place at x = 0, in Å from the defect's middle | move to x = 1, in Å | moments at x = 0 and 1, in μB | Bader charges likewise", "nearest_atoms": ["S1 | -0.10 0.19 0.63 | -0.06 0.04 -0.39 | 0.00 0.48 | -0.09 -0.77", "O1 | -0.21 -0.97 1.85 | -0.20 -0.25 0.23 | 0.00 0.26 | -1.25 -1.23", "Hf1 | -0.69 0.52 -2.63 | 0.02 -0.01 0.04 | 0.00 0.04 | 2.75 2.74", "Hf2 | -1.23 -1.95 0.07 | -0.01 0.01 0.06 | 0.00 0.03 | 2.67 2.68", "Hf3 | 2.09 0.96 -0.33 | -0.01 0.02 -0.01 | 0.00 0.02 | 2.69 2.68", "O2 | -2.04 -0.71 -1.54 | -0.07 -0.01 -0.01 | 0.00 0.01 | -1.42 -1.41", "O3 | 1.07 1.43 -2.13 | 0.03 0.04 -0.06 | 0.00 0.02 | -1.37 -1.37", "O4 | 0.78 2.53 0.27 | 0.06 0.08 -0.01 | 0.00 0.03 | -1.34 -1.34", "Hf4 | -1.59 0.56 2.73 | 0.08 -0.09 -0.07 | 0.00 0.00 | 2.74 2.76", "O5 | 0.50 -1.05 -3.16 | 0.01 0.00 0.00 | 0.00 0.00 | -1.37 -1.37", "O6 | -2.67 -0.64 1.10 | -0.06 0.00 -0.02 | 0.00 0.00 | -1.40 -1.40", "O7 | 0.64 -2.72 0.30 | -0.02 -0.02 0.01 | 0.00 0.00 | -1.37 -1.36", "O8 | 0.18 1.59 2.99 | 0.05 -0.05 -0.06 | 0.00 0.00 | -1.35 -1.36", "Hf5 | 1.51 -2.20 2.25 | -0.10 0.04 0.00 | 0.00 0.01 | 2.76 2.77", "Hf6 | -3.28 0.88 -0.33 | 0.00 -0.01 -0.01 | 0.00 0.00 | 2.78 2.78"]}, "curves_in_HSE06": {"columns": "x | Q in u½Å | the cell's energy in eV above its own minimum, of S_O(+2) | of S_O(+1). Brackets mark a point that the curve leaves out, as one charge's electrons are changing their state there or before it, and a dash one that wasn't obtained.", "points": ["-0.53 | -2.25 | 2.663 | –", "-0.42 | -1.78 | 1.450 | –", "-0.30 | -1.26 | 0.633 | (3.381)", "-0.20 | -0.84 | 0.250 | (2.836)", "0.00 | 0.00 | 0.000 | 1.980", "0.25 | 1.05 | 0.250 | 1.091", "0.50 | 2.11 | 0.795 | 0.454", "0.75 | 3.16 | 1.441 | 0.103", "1.00 | 4.21 | 2.080 | 0.000", "1.28 | 5.41 | 2.743 | 0.107", "1.69 | 7.10 | (3.572) | 0.560", "2.11 | 8.88 | – | 1.499", "2.41 | 10.16 | – | 2.688"]}, "host_crystal": {"primitive_cell_Å": ["5.1136 0.0000 -0.0068", "0.0000 5.1816 0.0000", "-0.8647 0.0000 5.2237"], "supercell_matrix": [[-1, 2, -1], [1, 2, 1], [2, -1, -1]], "nearest_image_Å": 12.4, "means_over_directions_in_r²SCAN": {"optical_permittivity": 4.55, "static_permittivity": 17.6, "mean_longitudinal_optical_phonon_meV": 83}, "masses_of_one_band_and_valley_in_HSE06": {"electron": {"density_of_states": 1.6, "harmonic_mean": 1.3}, "hole": {"density_of_states": 3.1, "harmonic_mean": 2.7}}}, "notes_on_the_results": {"notes_with_values_in_HSE06_unless_they_name_another_method": ["In S_O(+2), S has left its site.", "At the other charge's structure S_O(+2) has a lower electronic state than the one whose values are given: by 0.09 eV in DD-r²SCAN (net spin 0 μB) and 0.08 eV in HISS (net spin 0 μB).", "In S_O(+1), S has left its site.", "S_O(+1) is never the lowest charge (a negative U), by at least 0.49 eV: +2 and 0 are equal at 2.04 eV from the valence band's edge.", "In DD-r²SCAN and HISS the range of the electron's barrier includes an extension from a point at which two orbitals seem to mix, which tends to be too high.", "In HISS the curves leave out one or more points at or between the minima, from where the energy or slope breaks from their trend, so barriers beyond that are less sure."]}, "run_times": ["HSE06 relaxation and search for lower electronic states in our DFT code, 3 runs (144 atoms): 28 to 36 s each on one H200.", "HSE06 in our DFT code: both charges' relaxations, the points of both curves, and the searches for lower electronic states (144 atoms): 247 s on one H200.", "HSE06 relaxation of the perfect supercell, and band edges in the primitive cell, in our DFT code (144 atoms): 19 s on one H200.", "HSE06 electron–phonon couplings with the band edges in our DFT code (144 atoms): 153 s on one H200.", "DD-r²SCAN in our DFT code: both charges' relaxations, the points of both curves, and the searches for lower electronic states (144 atoms): 375 s on one H200.", "DD-r²SCAN relaxation of the perfect supercell, and band edges in the primitive cell, in our DFT code (144 atoms): 17 s on one H200.", "HISS in our DFT code: both charges' relaxations, the points of both curves, and the searches for lower electronic states (144 atoms): 359 s on one H200.", "HISS relaxation of the perfect supercell, and band edges in the primitive cell, in our DFT code (144 atoms): 49 s on one H200.", "r²SCAN in our DFT code: both charges' relaxations, the points of both curves, and the searches for lower electronic states (144 atoms): 1,135 s on 32 vCPUs (AMD EPYC).", "r²SCAN relaxation of the perfect supercell, and band edges in the primitive cell, in our DFT code (144 atoms): 20 s on 32 vCPUs (AMD EPYC)."]}